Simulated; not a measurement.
{"formula": "YPdPt4", "space_group": "P-6m2", "property": "optical response and colour of a metal", "method": {"name": "r²SCAN", "program": "dft", "known_error": "In our tests on 21 metals, its reflectance near 633 nm missed the measured one by 4 percentage points in the median, but by 19 to 28 in copper, TiN and AuAl₂, and in an earlier test by 38 in VN."}, "notes": ["The spectrum is that of independent particles, without local fields or spin–orbit coupling. The free electrons' damping isn't calculated, but taken as 0.1 eV. The transitions between bands are smeared by 0.1 eV, and their lifetimes, which would smooth peaks and dips, are left out.", "A reflectance is a flat surface's at normal incidence, and the colour is that of its mirror reflection in daylight. They and ε are means over polarisations. The film is free-standing and has that mean ε, and the sunlight is AM1.5G. The sphere is far smaller than the wavelength, and a value for a range is a mean over photon energy.", "The lowest plasmon is taken as the first energy at which ε₁ rises through zero with an ε₂ under 2, or under 5 if that zero is sharp."], "structure": {"cell": {"a": 5.293, "c": 4.44}, "sites": [["Y", "1a", 0, 0, 0], ["Pd", "1c", "1/3", "2/3", 0], ["Pt", "1e", "2/3", "1/3", 0], ["Pt", "3k", 0.4996, 0.5004, 0.5]], "relaxed_in": "r²SCAN", "starting_structure": "a guess, made by putting other elements into another crystal's structure, and relaxing or resizing it with learned potentials"}, "values": {"unscreened_plasma_energy_of_free_electrons_eV": 5.02, "least_unscreened_plasma_energy_over_polarisations_eV": 4.52, "polarisation_of_plasmon_and_onset": "along c", "lowest_plasmon_eV": null, "interband_onset_eV": null, "reflectance_percent": {"450 nm": 60, "550 nm": 63, "633 nm": 64, "650 nm": 65}, "permittivity_at_633_nm": {"ε1": -9.0, "ε2": 21}, "interband_ε2": {"0.5 eV": 81, "0.75 eV": 43, "1 eV": 48, "1.25 eV": 39, "1.5 eV": 31, "2 eV": 21, "3 eV": 12, "5 eV": 6.4}, "plasmonic_quality_−ε1/ε2_at_633_nm": 0.42, "colour_CIELAB": {"L*": 83, "a*": 0, "b*": 3, "C*": 3}, "sunlight_absorbed_by_an_opaque_piece_percent": 33, "daylight_through_a_10_nm_film_percent": 21, "width_of_hyperbolic_range_eV": 0.0, "absorption_of_a_small_sphere_in_water_um2_per_um3": {"400 to 700 nm": 15, "700 to 1350 nm": 4.0}, "mean_interband_ε2_from_800_to_2500_nm": 45}, "ground_state": {"method": "r²SCAN", "program": "dft", "energy_above_hull_meV_per_atom": 40, "magnetic_order": "none"}, "notes_on_the_results": {"notes": ["The free electrons' plasma energy is 5.02 eV (4.5 across c and 5.9 along c). The plasmon is given for light polarised along c, where the crystal conducts best. That polarisation's ε₁ first rises through zero at 6.45 eV, but with an ε₂ of 3.0 that is too damped to count as a plasmon. With such a loss a zero counts only if its width is under a fifth of its energy, and this one's width is 2.94 eV. That polarisation has no plasmon up to 24 eV.", "For light polarised along c, the ε₂ of the transitions between bands is already over 1 at 0.3 eV, the lowest energy that is looked at, so no onset is given.", "At 633 nm, by axis, ε is −4.7 + 23i across c and −18 + 19i along c. Depending on the polarisation, it reflects 60% across c and 74% along c, a contrast of 14 points.", "The absorption of a small sphere of it in water has no strong, clear peak between 0.5 and 5 eV, but rises to 86 μm² per μm³ by 5 eV. The sphere's plasmon needs ε₁ near −3.5 and a small ε₂.", "From 6.45 eV to 7.01 eV, ε₁ is negative for one polarisation and positive for another, and that is the widest of several such stretches. But to count as hyperbolic it has to be larger in size than ε₂ in both, and no such range is 0.05 eV wide. Within that stretch it comes nearest at 6.62 eV, where ε is −0.59 + 3.8i across c and 0.49 + 3.1i along c.", "The remaining notes are on the crystal's structure and ground state.", "The crystal lies 40 meV per atom above another structure of this formula, one from OQMD in space group F-43m."]}, "run_times": {"this_property": ["r²SCAN single point with independent-particle optics (6 atoms, 640 k-points, 115 bands, k·p interpolation between the k-points): 90 s on 4 vCPUs (Intel Xeon)."]}}